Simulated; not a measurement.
{"material": "amorphous SiO₂/largely crystalline HfO₂ with an oxide layer of Ti, at 3.6×10¹⁴ cations/cm²", "family": "thinner and thicker dipole layers between amorphous silica and largely crystalline hafnia", "design": {"dopant": "Ti", "codopant": null, "share": 50, "cations": 4}, "added_cations_1e14_per_cm2": {"Ti": 3.63}, "method": "Learned potentials made this structure. NEP89 quenched the two films, and PET-MAD relaxed them, and then, with every mass set to 25 u, melted the middle of the stack at 5000 K, held it at 3200 K for 4.5 ps, cooled it to 1400 K in 9 ps and then to 100 K, and relaxed it. r²SCAN at 500 eV (PAW, Γ point, dipole correction) then relaxed it for up to 12 steps, towards 0.12 eV/Å. Atoms tagged 0 stayed where the potentials put them, and those tagged 2 moved as one body. The undoped stacks' and crystalline oxides' values were calculated beforehand in the DFT code, with the same PAW files. A threshold shift is the vacuum step of a blank, which is the same stack with a layer of HfO₂, less this stack's. The blank's layer has as many cations as this one. What HSE06 adds to the blank is taken from a blank with eight. No cell was tested for whether bonds still join the silica to the hafnia.", "check_against_measurements": "At this dose the method failed its check. With La, Al and Y, mean shifts from the blank were 0.165 V off, where predicting no shift gives 0.166, though the three came out in the measured order. From the stack with no layer, which wasn't the check's zero, they were 0.05 V off. The measured values were interpolated or scaled from other doses, and the other elements and quantities are unchecked at this one. Measured with Ti alone, in other stacks: about +0.25 V for 1 nm of its oxide (Maeng et al., Applied Physics Letters 96, 082905, 2010).", "limits": "There is no silicon channel, gate metal or fixed charge, and the layer was put at the interface by hand. The potentials have no explicit long-range electrostatics. PET-MAD's energies favour large dipoles more than r²SCAN's do, so it probably exaggerates differences between layers. The slab's free faces can set its gap. The melt's height is fixed by an assumed volume for each oxide, which the added thickness mostly repeats.", "note": "This is one small glass. Its step scatters from glass to glass by 0.6 to 1.2 V, depending on the layer, so only the mean of many is a prediction. A state's shares are as the DFT code divides it among the atoms, and another division would give other shares.", "zero_of_the_shifts": "The blank only adds HfO₂ to HfO₂, which should shift nothing, yet its vacuum step lies 0.21 ± 0.05 V from that of the stack with no layer, for an unknown cause. So the zero of these shifts is unsure by about that much, and those from the blank were mostly more negative than the measured ones. This layer's mean shift is negative from the blank and positive from the stack with no layer, so the calculation doesn't show which way it moves a threshold.", "threshold_shift_of_all_cells_V": {"mean": -0.083, "standard_error": 0.065, "cells": 126, "mean_from_the_stack_with_no_layer": 0.122}, "r2SCAN": {"vacuum_step_hafnia_less_silica_eV": -1.657, "slab_gap_eV": 3.132, "highest_filled_state_shares": {"O": 0.94, "Si": 0.0, "Hf": 0.05, "Ti": 0.02}, "lowest_empty_state_shares": {"O": 0.18, "Si": 0.01, "Hf": 0.02, "Ti": 0.79}, "threshold_shift_V": 0.896, "largest_force_left_eV_per_angstrom": 0.079, "dopants": {"Ti": {"effective_coordination_number": 4.47, "oxygen_bond_angstrom": 1.883, "share_of_its_oxygens_on_Si": 0.38, "share_of_its_oxygens_on_Hf": 0.56}}, "Si_O_Si_bridges": 44, "oxygens_on_one_Si": 8, "O_O_bonds": 0}, "structure_from_the_learned_potentials": {"cell_angstrom": [10.5, 10.5, 27.0], "elements": "O Si O O O Si Si Si Si O O Si O O Si O O Si O O O Si O O O O O Si Si Si O O O O O Si O Si O Si O O O Si Si O O O Si Si O O Si O Si O O O O O O Si O O Si O O O O O O Si Hf O O Hf O Hf O Hf O O Hf O Hf O O O O O Hf Hf Hf O O Hf O O O Hf O Hf O Hf O O O O Hf Hf Hf Hf O Hf O O O Hf O O O O O Hf O Hf O O O O Hf O O O O Hf O O O O O Hf O O Ti O O Ti O O O Ti O Ti O O", "tags": "000101101000011110101101111000110100010111000001100111101000011001010111222211211122221111112221221122221111221112222112212122111112211121222211111111111111", "positions_angstrom": [[9.705, 2.914, 5.087], [5.353, 4.503, 6.498], [2.316, 9.972, 5.611], [6.116, 3.635, 10.443], [0.91, 6.389, 7.427], [7.776, 7.114, 9.518], [4.942, 0.284, 12.764], [0.956, 6.766, 5.828], [2.136, 6.997, 11.408], [6.154, 0.969, 7.693], [7.594, 1.298, 5.525], [10.492, 2.656, 8.237], [0.578, 3.699, 7.142], [7.474, 0.646, 10.366], [4.959, 2.59, 10.908], [1.709, 7.285, 9.871], [1.934, 10.09, 10.216], [9.18, 1.547, 5.863], [3.397, 0.3, 12.213], [6.654, 5.392, 6.118], [1.084, 3.852, 11.454], [2.201, 9.824, 11.798], [1.204, 1.643, 8.615], [0.907, 9.691, 12.724], [0.806, 6.582, 12.204], [5.46, 1.744, 12.214], [9.07, 4.377, 12.026], [7.882, 5.614, 7.124], [3.874, 9.891, 6.148], [2.011, 6.292, 8.613], [0.294, 7.312, 15.771], [6.438, 6.195, 9.811], [5.508, 2.968, 5.98], [3.097, 5.724, 11.507], [10.183, 0.298, 5.514], [0.75, 9.684, 6.077], [4.953, 0.424, 5.445], [6.57, 9.789, 10.561], [9.308, 1.839, 7.462], [2.482, 4.366, 10.835], [9.93, 10.399, 9.813], [3.578, 3.304, 11.27], [0.666, 5.363, 5.005], [6.073, 1.426, 6.127], [3.725, 6.947, 6.31], [9.153, 5.271, 6.279], [5.13, 4.514, 8.119], [2.221, 4.798, 9.27], [10.048, 3.479, 11.081], [10.303, 4.247, 5.82], [4.221, 5.457, 5.853], [9.933, 3.548, 9.463], [0.873, 0.07, 9.074], [7.494, 8.601, 10.042], [6.313, 4.684, 9.231], [3.804, 10.355, 7.712], [9.746, 1.932, 11.358], [2.442, 7.147, 5.374], [4.506, 8.368, 6.073], [0.769, 9.697, 7.71], [0.193, 8.203, 5.611], [8.521, 0.549, 13.793], [5.91, 9.674, 12.044], [7.91, 7.113, 7.774], [4.909, 0.551, 8.662], [2.928, 8.284, 12.068], [7.689, 4.542, 8.345], [4.499, 1.765, 9.596], [3.37, 6.848, 7.907], [4.732, 10.232, 14.278], [5.299, 9.818, 9.6], [9.002, 0.58, 10.94], [0.838, 6.758, 21.557], [0.83, 2.756, 19.988], [0.838, 5.281, 20.173], [4.336, 1.504, 21.569], [9.481, 9.176, 18.387], [2.76, 10.251, 16.594], [2.587, 5.608, 21.989], [0.847, 2.989, 17.858], [6.067, 3.47, 18.125], [8.738, 10.343, 12.358], [6.085, 4.168, 20.463], [6.088, 0.356, 21.995], [0.834, 1.501, 21.568], [7.834, 0.035, 20.174], [7.773, 8.998, 16.386], [3.849, 3.63, 16.019], [9.633, 6.704, 17.954], [2.494, 6.734, 17.608], [3.885, 8.086, 14.261], [4.201, 2.695, 17.681], [7.836, 6.757, 21.559], [4.332, 8.005, 19.981], [0.836, 0.036, 20.167], [9.646, 5.55, 16.254], [2.584, 2.798, 21.943], [7.831, 2.758, 19.983], [6.641, 4.512, 14.118], [9.229, 10.418, 16.849], [6.088, 8.047, 21.936], [7.835, 1.506, 21.567], [4.337, 0.032, 20.18], [2.586, 4.166, 20.467], [9.561, 4.077, 18.323], [2.654, 9.201, 18.28], [4.401, 8.739, 16.219], [0.896, 4.416, 16.343], [6.086, 9.419, 20.464], [9.585, 9.422, 20.453], [6.086, 10.168, 16.108], [2.799, 5.305, 16.152], [6.142, 6.58, 18.462], [4.336, 6.752, 21.564], [2.58, 8.05, 21.934], [9.578, 2.802, 21.945], [7.832, 8.007, 19.974], [0.782, 7.943, 17.758], [8.5, 3.753, 15.946], [9.587, 5.612, 21.987], [4.335, 5.281, 20.174], [8.946, 6.666, 10.585], [9.586, 8.053, 21.924], [4.52, 7.556, 17.958], [4.332, 2.754, 19.984], [2.584, 9.418, 20.459], [2.641, 3.951, 18.36], [9.681, 10.376, 14.789], [7.662, 6.316, 16.25], [2.18, 1.577, 17.278], [7.714, 7.648, 17.937], [9.587, 0.358, 21.985], [6.086, 5.606, 21.987], [2.902, 6.425, 14.524], [7.116, 0.286, 14.481], [7.959, 2.85, 17.732], [2.581, 0.356, 21.988], [6.01, 9.125, 18.234], [7.835, 5.285, 20.172], [0.838, 8.007, 19.97], [6.083, 2.798, 21.938], [9.584, 4.17, 20.468], [4.761, 6.057, 16.417], [0.702, 9.707, 16.647], [6.18, 5.93, 15.235], [5.754, 7.301, 14.194], [9.545, 7.919, 13.451], [0.331, 8.862, 14.4], [2.253, 9.194, 14.836], [7.412, 1.028, 17.058], [4.583, 0.842, 16.906], [9.556, 6.429, 12.391], [9.813, 1.649, 17.642], [8.33, 3.895, 13.993], [9.39, 5.44, 14.185], [8.76, 2.144, 13.776]]}, "structure_after_r2SCAN": {"cell_angstrom": [10.5, 10.5, 27.0], "elements": "O Si O O O Si Si Si Si O O Si O O Si O O Si O O O Si O O O O O Si Si Si O O O O O Si O Si O Si O O O Si Si O O O Si Si O O Si O Si O O O O O O Si O O Si O O O O O O Si Hf O O Hf O Hf O Hf O O Hf O Hf O O O O O Hf Hf Hf O O Hf O O O Hf O Hf O Hf O O O O Hf Hf Hf Hf O Hf O O O Hf O O O O O Hf O Hf O O O O Hf O O O O Hf O O O O O Hf O O Ti O O Ti O O O Ti O Ti O O", "tags": "000101101000011110101101111000110100010111000001100111101000011001010111222211211122221111112221221122221111221112222112212122111112211121222211111111111111", "positions_angstrom": [[9.705, 2.914, 5.087], [5.353, 4.503, 6.498], [2.316, 9.972, 5.611], [6.105, 3.682, 10.441], [0.91, 6.389, 7.427], [7.773, 7.15, 9.491], [4.927, 0.389, 12.714], [0.956, 6.766, 5.828], [2.12, 7.042, 11.389], [6.154, 0.969, 7.693], [7.594, 1.298, 5.525], [10.492, 2.656, 8.237], [0.578, 3.699, 7.142], [7.435, 0.686, 10.274], [4.942, 2.644, 10.875], [1.686, 7.293, 9.853], [1.959, 10.098, 10.133], [9.18, 1.547, 5.863], [3.398, 0.376, 12.113], [6.654, 5.392, 6.118], [1.053, 3.903, 11.46], [2.211, 9.888, 11.711], [1.204, 1.643, 8.615], [0.883, 9.793, 12.589], [0.809, 6.699, 12.234], [5.462, 1.836, 12.189], [9.021, 4.437, 11.912], [7.882, 5.614, 7.124], [3.874, 9.891, 6.148], [2.011, 6.292, 8.613], [0.277, 7.439, 15.574], [6.445, 6.222, 9.8], [5.508, 2.968, 5.98], [3.069, 5.761, 11.501], [10.183, 0.298, 5.514], [0.75, 9.684, 6.077], [4.953, 0.424, 5.445], [6.557, 9.818, 10.548], [9.308, 1.839, 7.462], [2.457, 4.4, 10.833], [9.912, 10.408, 9.756], [3.551, 3.334, 11.244], [0.666, 5.363, 5.005], [6.073, 1.426, 6.127], [3.725, 6.947, 6.31], [9.153, 5.271, 6.279], [5.13, 4.514, 8.119], [2.216, 4.804, 9.265], [10.029, 3.528, 11.031], [10.303, 4.247, 5.82], [4.221, 5.457, 5.853], [9.95, 3.61, 9.417], [0.865, 0.078, 9.047], [7.472, 8.62, 10.054], [6.315, 4.712, 9.222], [3.804, 10.355, 7.712], [9.741, 1.966, 11.256], [2.442, 7.147, 5.374], [4.506, 8.368, 6.073], [0.769, 9.697, 7.71], [0.193, 8.203, 5.611], [8.446, 0.664, 13.633], [5.88, 9.749, 12.028], [7.91, 7.113, 7.774], [4.909, 0.551, 8.662], [2.934, 8.352, 11.987], [7.689, 4.542, 8.345], [4.505, 1.778, 9.585], [3.37, 6.848, 7.907], [4.639, 10.408, 14.232], [5.28, 9.812, 9.594], [8.969, 0.628, 10.835], [0.802, 6.984, 21.308], [0.794, 2.982, 19.74], [0.802, 5.507, 19.924], [4.3, 1.73, 21.32], [9.476, 9.37, 18.156], [2.747, 10.431, 16.338], [2.551, 5.833, 21.74], [0.81, 3.147, 17.611], [6.025, 3.657, 17.886], [8.684, 10.393, 12.242], [6.049, 4.393, 20.214], [6.052, 0.582, 21.747], [0.798, 1.727, 21.32], [7.798, 0.26, 19.926], [7.758, 9.161, 16.183], [3.843, 3.78, 15.784], [9.606, 6.891, 17.748], [2.462, 6.901, 17.406], [3.866, 8.167, 14.113], [4.172, 2.866, 17.452], [7.8, 6.983, 21.311], [4.296, 8.231, 19.733], [0.8, 0.262, 19.919], [9.601, 5.68, 16.091], [2.548, 3.024, 21.694], [7.795, 2.983, 19.734], [6.58, 4.654, 13.889], [9.187, 10.605, 16.64], [6.052, 8.273, 21.688], [7.799, 1.732, 21.318], [4.301, 0.258, 19.931], [2.55, 4.391, 20.218], [9.525, 4.288, 18.055], [2.595, 9.407, 18.036], [4.373, 8.867, 16.045], [0.856, 4.546, 16.089], [6.05, 9.645, 20.216], [9.549, 9.648, 20.204], [6.04, 10.317, 15.97], [2.759, 5.428, 15.967], [6.109, 6.763, 18.252], [4.3, 6.978, 21.315], [2.544, 8.276, 21.685], [9.542, 3.027, 21.696], [7.796, 8.233, 19.726], [0.761, 8.128, 17.526], [8.43, 3.901, 15.738], [9.551, 5.838, 21.738], [4.299, 5.507, 19.925], [8.98, 6.717, 10.507], [9.55, 8.278, 21.675], [4.472, 7.701, 17.747], [4.296, 2.979, 19.735], [2.548, 9.644, 20.21], [2.604, 4.146, 18.098], [9.64, 10.551, 14.607], [7.625, 6.462, 16.058], [2.125, 1.755, 16.997], [7.69, 7.814, 17.712], [9.551, 0.583, 21.736], [6.05, 5.832, 21.739], [2.866, 6.532, 14.333], [7.038, 0.394, 14.302], [7.912, 3.019, 17.508], [2.545, 0.581, 21.739], [5.984, 9.306, 18.01], [7.799, 5.51, 19.923], [0.802, 8.232, 19.722], [6.047, 3.024, 21.689], [9.548, 4.395, 20.219], [4.724, 6.204, 16.212], [0.659, 9.858, 16.372], [6.147, 6.054, 15.038], [5.751, 7.437, 14.005], [9.467, 8.074, 13.319], [0.299, 8.998, 14.269], [2.235, 9.282, 14.652], [7.372, 1.203, 16.844], [4.541, 0.997, 16.767], [9.536, 6.57, 12.324], [9.762, 1.828, 17.458], [8.258, 4.025, 13.784], [9.322, 5.578, 14.028], [8.652, 2.261, 13.589]]}, "run_times": ["melt and quench of 2 cells with the learned potential PET-MAD, 64 runs (156 atoms): 2,020 to 5,730 s each on 4 vCPUs (AMD EPYC, Intel Xeon).", "r²SCAN relaxation, 128 runs (156 atoms): 102 to 724 s each on 16 vCPUs (AMD EPYC, Intel Xeon).", "HSE06 single point, 4 runs (156 atoms): 364 to 575 s each on 16 vCPUs (AMD EPYC)."]}